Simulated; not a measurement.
{"formula": "K4MgZnSn2", "space_group": "C2/m", "property": "effective masses", "method": {"name": "r²SCAN without spin–orbit coupling or phonons, as the bare bands' conductivity masses, averaged over each edge's carriers at 300 K", "program": "The DFT code and BoltzTraP2 26.3.1", "known_error": "In our tests against HSE06 with spin–orbit coupling, r²SCAN's mean masses were 8% off for the electrons of 12 semiconductors and 13% off for the holes of nine, which were mostly too light."}, "notes": ["A carrier's mass is the harmonic mean over directions.", "The distance to the next band is the least at one k-point, among the states within 0.1 eV of the edge.", "Coordinates of k are in the reciprocal axes of the conventional cell."], "caution": "The crystal's structure or ground state is in some doubt; see the notes after the results.", "structure": {"cell": {"a": 8.6, "b": 10.95, "c": 6.298, "beta": 91.7}, "sites": [["K", "8j", 0.1384, 0.329, 0.7468], ["Mg", "2a", 0, 0, 0], ["Zn", "2c", 0, 0, 0.5], ["Sn", "4i", 0.2527, 0, 0.7385]], "relaxed_in": "r²SCAN", "starting_structure": "a calculated one from the Open Quantum Materials Database"}, "values": {"electron_mass_mₑ": 0.59, "electron_masses_by_direction_mₑ": {"normal to the ab plane": 0.3, "along b": 0.86, "along a": 1.7}, "electron_density_of_states_mass_mₑ": 0.91, "effective_density_of_conduction_states_at_300_K_per_cm3": 2.2e+19, "conduction_bottom_at": "near k = (0.08, 0, −0.02)", "distance_to_the_next_conduction_band_eV": 0.32, "hole_mass_mₑ": 0.95, "hole_masses_by_direction_mₑ": {"along b": 0.61, "at 15° from the normal to the ab plane": 0.9, "at 15° from a": 2.6}, "hole_density_of_states_mass_mₑ": 1.1, "effective_density_of_valence_states_at_300_K_per_cm3": 2.8e+19, "valence_top_at": "zone-boundary point k = (0, 1, 0)", "distance_to_the_next_valence_band_eV": 0.36}, "ground_state": {"method": "r²SCAN", "program": "dft", "energy_above_hull_meV_per_atom": 0, "magnetic_order": "none"}, "notes_on_the_results": {"notes": ["The remaining notes are on the crystal's structure and ground state.", "In r²SCAN, a gap as narrow as this crystal's is often half the real one, or less."]}, "run_times": {"this_property": ["r²SCAN single point with band energies, 2 runs (8 atoms, 80 k-points): 11 s (bands at 1 k-point) and 27 s (bands at 55 k-points) on 4 vCPUs (Intel Xeon).", "r²SCAN single point with band energies, 5 runs (8 atoms, 80 k-points): from 10 s (bands at 248 k-points) to 18 s (bands at 290 k-points) on 16 vCPUs (Intel Xeon), summing to 64 s.", "BoltzTraP2, band interpolation and Boltzmann transport (8 atoms, 5 bands, 821 irreducible k-points): 37 s on 4 vCPUs (AMD EPYC).", "Together these used 22 vCPU-minutes."]}}